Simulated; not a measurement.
{"formula": "RbTl2TiCl6", "space_group": "P-1", "property": "effective masses", "method": {"name": "r²SCAN+U+rVV10 without spin–orbit coupling or phonons, as the bare bands' conductivity masses, averaged over each edge's carriers at 300 K", "program": "The DFT code and BoltzTraP2 26.3.1"}, "notes": ["A carrier's mass is the harmonic mean over directions.", "The distance to the next band is the least at one k-point, among the states within 0.1 eV of the edge.", "A density-of-states mass is that of one band with both spins which would hold as many carriers.", "The moments are held in their order, which a real crystal may have lost at 300 K. Another order, even of nearly the same energy, can halve or double a heavy mass.", "These masses can depend strongly on the U, and with the same U two codes differed by a quarter in one of our tests. Real carriers in such a crystal may hop as small polarons, which are left out.", "Coordinates of k are in the reciprocal axes of the conventional cell.", "The remaining notes are on the crystal's structure and ground state.", "In our tests on five chlorides and bromides, the gap in r²SCAN with a U was up to 1.5 eV too narrow.", "r²SCAN+U+rVV10 can choose the wrong magnetic order, or give one to a crystal that really has none.", "A U can give moments to a compound with one d electron that really has none, as it does the metal SrVO₃, and VO₂, whose ions really pair.", "With a U, an order of the d orbitals can distort a crystal far more than it really does."], "caution": "Some of these results are doubtful; see the notes after them.", "structure": {"cell": {"a": 6.979, "b": 7.208, "c": 7.209, "alpha": 67.82, "beta": 67.4, "gamma": 67.87}, "sites": [["Rb", "1a", 0, 0, 0], ["Tl", "2i", 0.2562, 0.2737, 0.2549], ["Ti", "1h", 0.5, 0.5, 0.5], ["Cl", "2i", 0.1798, 0.6742, 0.3745], ["Cl", "2i", 0.3048, 0.6197, 0.8173], ["Cl", "2i", 0.3856, 0.1852, 0.6723]], "relaxed_in": "r²SCAN+U+rVV10 (U = 1.4 eV on Ti)", "starting_structure": "a calculated one from the Alexandria database"}, "values": {"electron_mass_mₑ": 5.3, "electron_masses_by_direction_mₑ": {"at 10° from [110]": 3.7, "at 10° from [1−10]": 5.6, "at 5° from the normal to the ab plane": 8.8}, "electron_density_of_states_mass_mₑ": 4.8, "effective_density_of_conduction_states_at_300_K_per_cm3": 2.7e+20, "conduction_bottom_at": "Γ", "distance_to_the_next_conduction_band_of_its_spin_eV": 0.0, "distance_to_the_conduction_bottom_of_the_other_spin_eV": 0.58, "hole_mass_mₑ": 4.6, "hole_masses_by_direction_mₑ": {"at 10° from [101]": 2.1, "at 8° from [10−1]": 6.7, "at 2° from the normal to the ac plane": 36}, "hole_density_of_states_mass_mₑ": 3.5, "effective_density_of_valence_states_at_300_K_per_cm3": 1.6e+20, "valence_top_at": "zone-boundary point k = (0.5, 0.5, 0.5)", "distance_to_the_next_valence_band_of_its_spin_eV": 1.47, "distance_to_the_valence_top_of_the_other_spin_eV": 1.46}, "ground_state": {"method": "r²SCAN+U+rVV10", "program": "dft", "energy_above_hull_meV_per_atom": 29, "magnetic_order": "ferromagnetic", "kind_of_order_is_decided_in_this_method": false}, "notes_on_the_results": {"notes": ["Two bands of one spin meet at the conduction bottom, to within 5 meV.", "The remaining notes are on the crystal's structure and ground state.", "The crystal's relaxation began in space group R3 with 10 atoms in the primitive cell, and didn't keep that symmetry.", "The magnetic order is undecided, since the lowest states are too close to rank with confidence.", "The gap depends on the order: in r²SCAN+U+rVV10 and on the same k-points, another state, with opposed spins and no net moment, has a gap that is 0.21 eV wider."], "on_the_method": {"known_error": "We have no test on magnets or on bands as narrow as its electrons' and holes', whose masses depend strongly on the functional and the U, and whose real carriers often hop as small polarons."}}, "run_times": {"this_property": ["r²SCAN+U+rVV10 single point with band energies, 5 runs (10 atoms, 150 k-points, spin-polarised): from 23 s (bands at 106 k-points) to 60 s (bands at 320 k-points) on 16 vCPUs (Intel Xeon), summing to 3.3 min.", "BoltzTraP2, band interpolation and Boltzmann transport (10 atoms, 3 bands, 391 irreducible k-points): 6 s on 4 vCPUs (Intel Xeon).", "Together these used 54 vCPU-minutes."]}}